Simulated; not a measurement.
{"formula": "Y2Sc3S7", "space_group": "C2/m", "property": "optical response and colour of a metal", "method": {"name": "r²SCAN", "program": "dft", "known_error": "In our tests on 21 metals, its reflectance near 633 nm missed the measured one by 4 percentage points in the median, but by 19 to 28 in copper, TiN and AuAl₂, and in an earlier test by 38 in VN."}, "notes": ["The spectrum is that of independent particles, without local fields or spin–orbit coupling. The free electrons' damping isn't calculated, but taken as 0.1 eV. The transitions between bands are smeared by 0.1 eV, and their lifetimes, which would smooth peaks and dips, are left out.", "A reflectance is a flat surface's at normal incidence, and the colour is that of its mirror reflection in daylight. They and ε are means over polarisations. The film is free-standing and has that mean ε, and the sunlight is AM1.5G. The sphere is far smaller than the wavelength, and a value for a range is a mean over photon energy. The dip is the lowest clear local minimum from 390 to 750 nm, and its place is only rough.", "The lowest plasmon is taken as the first energy at which ε₁ rises through zero with an ε₂ under 2, or under 5 if that zero is sharp. The strongest peak of energy loss can lie far higher."], "structure": {"cell": {"a": 12.186, "b": 3.699, "c": 11.249, "beta": 104.61}, "sites": [["Y", "4i", 0.3025, 0, 0.1942], ["Sc", "2a", 0, 0, 0], ["Sc", "4i", 0.1112, 0, 0.4263], ["S", "2d", 0, 0.5, 0.5], ["S", "4i", 0.0292, 0, 0.7839], ["S", "4i", 0.2616, 0, 0.6394], ["S", "4i", 0.3463, 0, 0.9508]], "relaxed_in": "r²SCAN", "starting_structure": "a guess, made by putting other elements into another crystal's structure, and relaxing or resizing it with learned potentials"}, "values": {"unscreened_plasma_energy_of_free_electrons_eV": 2.08, "least_unscreened_plasma_energy_over_polarisations_eV": 0.75, "polarisation_of_plasmon_and_onset": "in the direction in which the crystal conducts best", "lowest_plasmon_eV": 1.15, "interband_onset_eV": 0.9, "width_of_clear_window_above_plasmon_eV": 0.0, "reflectance_percent": {"450 nm": 25, "550 nm": 20, "633 nm": 16, "650 nm": 15}, "permittivity_at_633_nm": {"ε1": 5.4, "ε2": 0.69}, "dip_in_reflectance": {"wavelength_nm": 700, "reflectance_percent": 14}, "interband_ε2": {"0.5 eV": 1.8, "0.75 eV": 2.5, "1 eV": 4.4, "1.25 eV": 4.5, "1.5 eV": 3.1, "2 eV": 0.56, "3 eV": 1.0, "5 eV": 7.5}, "colour_CIELAB": {"L*": 51, "a*": -2, "b*": -9, "C*": 9}, "sunlight_absorbed_by_an_opaque_piece_percent": 75, "daylight_through_a_10_nm_film_percent": 86, "width_of_hyperbolic_range_eV": 0.61, "absorption_of_a_small_sphere_in_water_um2_per_um3": {"400 to 700 nm": 1.6, "700 to 1350 nm": 8.6}, "mean_interband_ε2_from_800_to_2500_nm": 3.4}, "ground_state": {"method": "r²SCAN", "program": "dft", "energy_above_hull_meV_per_atom": 0, "magnetic_order": "none"}, "notes_on_the_results": {"notes": ["The free electrons' plasma energy is 2.08 eV (3.2 along b, 1.5 at 5° from a and 0.7 nearly perpendicular to the ab plane). The plasmon is given for light polarised in the direction in which the crystal conducts best. With the transitions between bands, the lowest plasmon lies at 1.15 eV, where that polarisation's ε₁ rises through zero and ε₂, with the free electrons' part, is 1.9.", "Up to 8 eV, the mean ε₂ of the transitions between bands has local peaks of 5.1 at 1.1 eV, 9.6 at 4.0 eV and 8.6 at 6.0 eV. For light polarised in the direction in which the crystal conducts best, the ε₂ of the transitions between bands first reaches 1 at 0.90 eV. It is over 1 at the plasmon, so no clear window, in which it would stay under 1, opens there.", "At 633 nm, depending on the polarisation, the reflectance runs from 13 to 20%, a contrast of 7 points.", "Between 0.5 and 5 eV, a small sphere of it in water absorbs with its most prominent peak at 0.95 eV, where its cross-section for each volume is 17 μm² per μm³ and ε is −3.2 + 2.3i for the polarisation that absorbs most. By 5 eV that cross-section has risen further, to 32. The sphere's plasmon needs ε₁ near −3.5 and a small ε₂.", "From 0.39 eV to 1.00 eV the crystal is hyperbolic: ε₁ is negative for one polarisation and positive for another, and in both larger in size than ε₂. The loss matters least at 0.60 eV, where ε is −20 + 4.7i along b and 10 + 1.8i at 35° from c. Its lower end is set by the positive ε₁, and just beyond it ε is 4.7 + 5.2i at 27° from c. Its upper end is set by the negative ε₁, and just beyond it ε is −2.1 + 2.1i along b."]}, "run_times": {"this_property": ["r²SCAN single point with independent-particle optics (12 atoms, 240 k-points, 146 bands, k·p interpolation between the k-points): 43 s on 16 vCPUs (AMD EPYC)."]}}